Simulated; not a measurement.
{"formula": "Ca5Te4Se", "space_group": "Immm", "property": "band gap", "method": {"name": "HSE06, without phonons or spin–orbit coupling, but for the values that name the coupling", "program": "dft", "known_error": "In our tests on 150 semiconductors to which it gave 1 to 4 eV, HSE06 missed the measured gap by 0.3 eV on average, and was up to about 1 eV too narrow in ionic ones."}, "notes": ["The change that spin–orbit coupling makes to the gap is from HSE06 made self-consistent with it.", "In our tests on 16 gaps under 4 eV, HSE06 with the coupling was 0.2 eV narrower than measured on average, and it can be 1 eV narrower in an ionic crystal.", "Coordinates of k are in the reciprocal axes of the conventional cell."], "values": {"band_gap_eV": 2.29, "gap_type": "indirect", "valence_top_at": "Γ", "conduction_bottom_at": "zone-boundary point k = (0.5, 0, 0.5)", "least_direct_gap_eV": 2.56, "least_direct_gap_at": "zone-boundary point k = (0, 0, 1)", "band_gap_with_spin_orbit_eV": 2.03, "least_direct_gap_with_spin_orbit_eV": 2.33}, "structure": {"cell": {"a": 4.417, "b": 6.276, "c": 22.169}, "sites": [["Ca", "2a", 0, 0, 0], ["Ca", "4i", 0, 0, 0.2018], ["Ca", "4i", 0, 0, 0.4077], ["Te", "4j", 0.5, 0, 0.0995], ["Te", "4j", 0.5, 0, 0.3034], ["Se", "2d", 0.5, 0, 0.5]], "relaxed_in": "r²SCAN+rVV10", "starting_structure": "a calculated one from the Alexandria database"}, "ground_state": {"method": "r²SCAN+rVV10", "program": "dft", "energy_above_hull_meV_per_atom": 17, "band_gap_eV": 1.87, "band_gap_with_spin_orbit_eV": 1.64, "magnetic_order": "none"}, "run_times": {"this_property": ["HSE06 single point with band energies, 2 runs (10 atoms, bands at 2 k-points): 16 s (15 k-points) and 19 s (25 k-points) on 16 vCPUs (AMD EPYC).", "HSE06+SOC single point with band energies (10 atoms, 15 k-points, bands at 2 k-points): 96 s on 16 vCPUs (AMD EPYC).", "Together these used 35 vCPU-minutes."]}}